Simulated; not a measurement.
{"material": "A free film of β (C2/m) Ga2O3 with (010) faces, 10 layers of cations thick, at its crystal's own lattice, with 3 × (HF taken up) on each face of the cell", "series": ["A free film of β (C2/m) Ga2O3 with (010) faces, 10 layers of cations thick, at its crystal's own lattice, with both faces ended alike. What changes is the ending.", "A free film of β (C2/m) Ga2O3 with (010) faces, 10 layers of cations thick, at its crystal's own lattice, with n × (HF taken up) on each face of the cell. What changes is the number n."], "method": "Plane-wave PAW DFT in VASP 6.6.1, with static nuclei and a 600 eV cutoff, on a neutral periodic film of Ga40O60F6H6 with 14 Å of vacuum and a dipole correction. It was cut from the crystal's r²SCAN+rVV10 structure (indexed on a cell of 12.246, 3.042 and 5.813 Å at 90.0°, 103.8° and 90.0°), with a face of 5.813 × 12.242 Å at 76.3°. Energies are on a 3×1 k-mesh that is shifted off Γ. There is no vibrational energy, substrate or electrode. The learned potential PET-MAD, with an electrostatic term of ours, relaxed 1581 arrangements of a face on 4 cuts of the crystal, with the inside held, and then 109 whole films. It also relaxed 2 starts made from the forms that like films take at another thickness or strain, in a smaller cell or in a like compound. With steps from PET-MAD, r²SCAN+rVV10 relaxed 6 structures, and this is the lowest that keeps the phase. The others ended +0.04, +0.07, +0.26, +0.35 and +0.49 eV from it. No larger cell was searched, and no other phase unless this film or a like one fell into it. Every atom was free, with no symmetry. The other functionals' values are single points on that structure and on its crystal's. By our own marks, a film keeps its phase if at most a twentieth of its middle layers' bonds break, as few are new, and as vectors they lie within 0.35 Å of the crystal's on average. A bond that moves by over 1.2 Å counts as broken.", "known_errors": ["We have no measured energy for this sort of ending.", "The crystals' ionisation energies in HSE06, one-shot or self-consistent, against 9 from photoemission on oxides and GaN: 7% off on average (our mark is 10%), and 3 are too large in size; the changes between them are 71% off (mark 50%), and 24 of 27 go the right way. This missed our marks.", "A search with twice the effort, from another seed, found a lower form, by over 0.02 J/m², in 3 of 34 films with an ending or moved ions that keep their phase. The largest gain was 0.09 J/m², or 8% of their mean surface energy.", "The records give the forms so found, but a film with no such start may have missed as much.", "With hydrogen on the faces, the levels depend on which of several nearly tied arrangements is lowest. In 33 of our first 94 watered films with several forms, those within 0.1 eV of each other differed by over 0.5 eV in the vacuum's step, and by up to 1.9 eV, or 30% of an ionisation energy.", "In PBEsol, Quantum ESPRESSO's energies for each area differ from VASP's by 1.1% on average, in 82 of our bare films.", "On average over the 11 of our bare Ga2O3 films that had both, one-shot HSE06 differs from self-consistent HSE06 by 0.3% in the energy for each area, +0.09 eV (+1.2%) in the ionisation energy and +0.02 eV (+0.5%) in the gap."], "thickness_at_the_crystal's_density_nm": 1.52, "r²SCAN+rVV10_phase": "Of the 120 bonds that its middle has as cut, it has broken 0, and it has made 0 new. As vectors they lie 0.04 Å from the crystal's. The coordination there is 4.9. So it keeps its phase.", "energies": {"about": "The film's energy over that of its crystal and the gases, for the area of its two faces, so it's their mean. The cell takes up 6 HF, as free molecules at 0 K.", "surface_energy_J_per_m2": {"r²SCAN+rVV10": 0.34, "r²SCAN": 0.188, "PBEsol": 0.144, "LDA": 0.131, "spread_as_percent_of_the_main_value": 61}, "the_compound's_usual_phase": "β (C2/m)", "the_film's_energy_over_that_phase's_crystal_and_the_gases_meV_per_cation": {"r²SCAN+rVV10": 73.3, "r²SCAN": 40.5, "PBEsol": 31.1, "LDA": 28.2}, "coverage": "4.34 × (HF taken up) per nm²", "energy_of_the_change_from_the_bare_film_eV": {"for": "each (HF taken up)", "r²SCAN+rVV10": -2.073, "r²SCAN": -1.928, "PBEsol": -1.751, "LDA": -2.139, "methods_agree_on_the_sign": "yes"}}, "r²SCAN+rVV10_stress": {"about": "The film's stress beyond its crystal's, as the mean of its two faces. It's positive where a face would shrink, and x is along the cell's first axis.", "surface_stress_N_per_m": {"xx": -0.58, "yy": 0.12, "xy": -0.29}}, "levels_eV": {"the_top's_vacuum_over_the_bottom's": {"r²SCAN+rVV10": 0.0, "r²SCAN": 0.0, "PBEsol": 0.0, "LDA": 0.0}}, "r²SCAN+rVV10_structure": {"about": "Coordinations are Hoppe's effective ones, with their weighted bond lengths. An anion's charge is Bader's, with its hydrogens'. A face's anions are those down to 1.2 Å under its outer layer of cations.", "space_group_within_0.05_A": "P-1", "its_cut_leaves_two_like_faces": true, "the_crystal": {"coordination": 4.9, "bond_A": 1.931, "bader_charge_e": 1.95, "anions": ["4 O on 3 cations at 1.89 Å, -1.30 e", "2 O on 4 cations at 2.01 Å, -1.30 e"]}, "layers_of_cations_from_the_top": {"coordination": [4.1, 4.9, 4.9, 4.9, 4.9, 4.9, 4.9, 4.9, 4.9, 4.1], "bond_A": [1.852, 1.933, 1.928, 1.93, 1.929, 1.929, 1.93, 1.928, 1.933, 1.852], "bader_charge_e": [1.95, 1.96, 1.95, 1.96, 1.95, 1.95, 1.96, 1.95, 1.96, 1.95]}, "spacings_between_them_A": [1.42, 1.575, 1.499, 1.533, 1.509, 1.533, 1.499, 1.575, 1.42], "their_changes_from_the_crystal's_percent": [-6.7, 3.6, -1.4, 0.8, -0.8, 0.8, -1.4, 3.6, -6.6], "each_face's_anions_and_any_foreign_ones_inside": {"top": ["3 F on 1 cation at 1.77 Å, -0.73 e", "1 O on 2 cations at 1.83 Å, -1.23 e", "2 O on 3 cations at 1.91 Å, -1.27 e", "3 OH on 2 cations at 1.93 Å, -0.62 e"], "bottom": ["3 F on 1 cation at 1.77 Å, -0.73 e", "1 O on 2 cations at 1.83 Å, -1.23 e", "2 O on 3 cations at 1.91 Å, -1.27 e", "3 OH on 2 cations at 1.93 Å, -0.62 e"]}, "cell_A": [[5.813, 0.0, 0.0], [2.898, 11.894, 0.0], [0.0, 0.0, 30.6]], "fractional_positions": {"F": "0.0135 0.8303 0.7716; 0.7516 0.4989 0.7712; 0.2520 0.4878 0.7695; 0.2481 0.0121 0.2304; 0.7485 0.0010 0.2288; 0.4866 0.6697 0.2284", "H": "0.5342 0.6404 0.7496; 0.4569 0.3628 0.7482; 0.5507 0.0063 0.7331; 0.9495 0.4937 0.2669; 0.0434 0.1371 0.2518; 0.9662 0.8594 0.2504", "Ga": "0.1858 0.5893 0.7271; 0.8113 0.4060 0.7263; 0.8678 0.8361 0.7205; 0.1559 0.1582 0.7127; 0.3005 0.9183 0.6777; 0.6625 0.6579 0.6756; 0.3412 0.3413 0.6743; 0.7021 0.0846 0.6733; 0.2067 0.5891 0.6261; 0.7934 0.4104 0.6255; 0.8471 0.8405 0.6234; 0.1531 0.1588 0.6201; 0.6555 0.6590 0.5755; 0.2966 0.9092 0.5753; 0.3430 0.3427 0.5750; 0.7022 0.0899 0.5733; 0.7959 0.4102 0.5258; 0.2040 0.5914 0.5252; 0.8459 0.8403 0.5243; 0.1562 0.1580 0.5233; 0.3441 0.3420 0.4767; 0.6543 0.6597 0.4757; 0.2963 0.9085 0.4748; 0.7044 0.0898 0.4742; 0.7981 0.4100 0.4267; 0.1573 0.1572 0.4250; 0.2036 0.5908 0.4247; 0.8448 0.8409 0.4245; 0.3472 0.3411 0.3799; 0.6531 0.6595 0.3766; 0.7069 0.0896 0.3745; 0.2935 0.9109 0.3739; 0.7982 0.4154 0.3267; 0.1591 0.1586 0.3257; 0.8377 0.8421 0.3244; 0.1997 0.5816 0.3223; 0.3443 0.3418 0.2873; 0.6323 0.6638 0.2795; 0.6889 0.0940 0.2737; 0.3145 0.9106 0.2729", "O": "0.2696 0.0124 0.7262; 0.5652 0.3294 0.7245; 0.4321 0.6638 0.7243; 0.7201 0.9995 0.7241; 0.1073 0.3098 0.7232; 0.8910 0.6774 0.7191; 0.7623 0.4934 0.6761; 0.2385 0.5011 0.6760; 0.6092 0.8290 0.6749; 0.0629 0.8438 0.6722; 0.3949 0.1745 0.6703; 0.9290 0.1645 0.6692; 0.4498 0.6618 0.6262; 0.5521 0.3371 0.6248; 0.2609 0.9983 0.6246; 0.8930 0.6738 0.6244; 0.1076 0.3261 0.6238; 0.7388 0.0020 0.6226; 0.7605 0.4968 0.5755; 0.2398 0.5047 0.5753; 0.6110 0.8262 0.5748; 0.0580 0.8342 0.5739; 0.3883 0.1736 0.5733; 0.9392 0.1660 0.5722; 0.5564 0.3356 0.5257; 0.4441 0.6656 0.5256; 0.8890 0.6732 0.5250; 0.1104 0.3273 0.5249; 0.2597 0.9954 0.5248; 0.7401 0.0025 0.5239; 0.7602 0.4975 0.4761; 0.2406 0.5046 0.4752; 0.3899 0.1726 0.4751; 0.6112 0.8267 0.4750; 0.0562 0.8344 0.4743; 0.9439 0.1644 0.4742; 0.5611 0.3340 0.4278; 0.1120 0.3263 0.4267; 0.4422 0.6658 0.4261; 0.8893 0.6738 0.4252; 0.2604 0.9952 0.4247; 0.7397 0.0031 0.4245; 0.7615 0.4980 0.3774; 0.3927 0.1739 0.3762; 0.6073 0.8261 0.3756; 0.2394 0.5017 0.3754; 0.9483 0.1629 0.3752; 0.0505 0.8381 0.3738; 0.5713 0.3354 0.3308; 0.1053 0.3254 0.3296; 0.4373 0.6562 0.3278; 0.8910 0.6709 0.3251; 0.2617 0.9989 0.3240; 0.7379 0.0066 0.3239; 0.6092 0.8225 0.2809; 0.3930 0.1902 0.2768; 0.7802 0.5005 0.2759; 0.0683 0.8361 0.2757; 0.9351 0.1705 0.2755; 0.2306 0.4876 0.2738"}}, "run_times": ["a crystal's r²SCAN+rVV10 relaxation in VASP, with steps from PET-MAD (10 atoms): 616 s on 16 vCPUs (AMD EPYC).", "a search of the faces with the learned potential PET-MAD, 12 runs (100 to 112 atoms): 266 to 1,573 s each on 16 vCPUs (AMD EPYC, Intel Xeon).", "a film's r²SCAN+rVV10 relaxation in VASP, with steps from PET-MAD, 17 runs (100 to 112 atoms): 1,239 to 3,748 s each on 32 vCPUs (AMD EPYC, Intel Xeon).", "relaxations with the learned potential PET-MAD, 8 runs (100 to 112 atoms): 35 to 81 s each on 8 vCPUs (AMD EPYC, Intel Xeon).", "a film's single points in VASP, in r²SCAN+rVV10, r²SCAN, PBEsol and the LDA, with Bader's charges by critic2, 2 runs (100 to 112 atoms): 3,242 to 4,366 s each on 32 vCPUs (AMD EPYC).", "a crystal's single points in VASP, in r²SCAN+rVV10, r²SCAN, PBEsol and the LDA, with Bader's charges by critic2 (10 atoms): 716 s on 8 vCPUs (AMD EPYC).", "a crystal's single points in VASP, in r²SCAN+rVV10, r²SCAN, PBEsol and the LDA, with Bader's charges by critic2 (10 atoms): 281 s on 16 vCPUs (Intel Xeon).", "a molecule's r²SCAN+rVV10 relaxation in VASP, and its single points in the other functionals (2 atoms): 496 s on 16 vCPUs (AMD EPYC).", "a crystal's one-shot HSE06 single point in VASP, after one in r²SCAN+rVV10, 2 runs (10 atoms): 464 to 1,780 s each on 16 vCPUs (AMD EPYC)."]}